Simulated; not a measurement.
{"subject": "Diffusion of Zn in place of Si, with one Si vacancy, along the (011) twin boundary of NiSi (MnP type)", "series": ["Vacancies, alone or with a guest, diffusing along the (011) twin boundary of NiSi (MnP type), in which the moving element changes", "Diffusion of Zn in place of Si, with one Si vacancy, along grain boundaries of NiSi (MnP type), in which the boundary changes"], "method": "Plane-wave PAW r²SCAN, at a cutoff of 480 eV, with no spin–orbit coupling, zero-point energy, tunnelling or entropy. The periodic cell has 160 sites and one defect, 8.3 Å from its images. Its size is fixed, as are the atoms at its second boundary, 14.4 Å away. The perfect crystal's cell has 96 sites, and meshes that are about as dense. A learned potential proposed the defect's forms and the hops between them, some of several atoms at once, within about 4.5 Å of the boundary. An optimiser of ours then relaxed on r²SCAN's forces the forms that might be lowest, and the forms and saddles of the lowest routes, aiming at 0.03 eV/Å, on 6 k-points and with a Gaussian smearing of 0.25 eV. Those runs had no spin. It passed by those of the host's hops that the potential, corrected by the case's DFT results, put about 0.3 eV or more under their route's top. Hops in which atoms pass from site to site in a ring round the cell, or that take an antisite about half its width from the rest of the defect, were left out. Each relaxed hop was traced from end to end, in steps that move no atom by more than about 1 Å, so a short one may have no points but its ends and its top. No frequencies were calculated. Each energy is a single point on 31 k-points, with a search for lower electronic states, extrapolated from a smearing of 0.15 eV. There the program solves a few k-points and interpolates to the rest, and the search's trials take a coarser mesh. The other methods are such single points on r²SCAN's deciding structures, on 31 k-points, scaled to their own volume of NiSi: PBEsol (360 eV, lengths × 0.9978) and RPBE (360 eV, lengths × 1.0162). Lengths, charges and moments are r²SCAN's. A route is a chain of hops that carries Zn on without end, at least partly along the named direction, and its migration barrier is its highest point over that defect's lowest form. A guest and its vacancy or extra atom travel together, within about half the cell's width, so routes on which they part are left out. Of the host's atoms only Si was sent from site to site, so forms and routes with antisites weren't sought, though any that turned up count. They could raise or lower the barrier. Each migration barrier counts from the lowest state in its own cell, so where the boundary binds the mover it can have a higher one than the crystal and still carry more.", "known_errors": "In random cases without a gap, a second search, twice as hard and on another potential, changed the easiest direction's value by 0.03 eV on average (2% of the mean value), and by over 0.1 eV in 4 of 32, and the other direction's by 0.02 eV on average (1% of the mean value), and by over 0.1 eV in 3 of 32. In tests, mostly of metals' grain boundaries, a new search in a cell of about twice the area changed the easiest direction's value by 0.15 eV on average (8% of the mean value), and by over 0.1 eV in 7 of 12, and the other direction's by 0.13 eV on average (6% of the mean value), and by over 0.1 eV in 3 of 11. One ordered boundary or interface at 0 K isn't a real one, which is more disordered and has many routes. ", "lab_check": "Too few measurements could be compared to pass or fail our migration barriers in conducting compounds. The mean error of r²SCAN was 1.56 eV for 3 loosely measured activation energies of guests in films of TiN (205% of their size, with all of ours too high). Such measurements disagree widely, and a film may have open gaps between its grains.", "clean_boundary": {"method": "r²SCAN", "crystal": "MnP type", "disorientation_deg": 62.13, "energy_J_m2": 0.279, "excess_volume_A": 0.04, "work_of_separation_J_m2": 3.16, "roomiest_hole_radius_A": 1.95, "roomiest_hole_radius_in_the_bulk_A": 1.93, "repeat_in_coincidence_cells": 1, "found_by": "A search of 854 trials on interatomic potentials, ranked by the learned PET-MAD, varied the grains' slide, the boundary's number of atoms and its repeat, at the crystal's composition. r²SCAN relaxed the lowest candidates, and this is the lowest of those that ended soundly, or the simplest that ties with it."}, "in_the_perfect_crystal": [{"defect": "Zn in place of Si, with one Si vacancy", "searched": {"PET-MAD": {"starts": 53, "forms": 33, "paths": 273}, "r²SCAN": {"forms": 19, "paths": 3, "further_tops_looked_at": 5}}, "forms": [{"form": "A", "Zn": {"neighbours_A": {"Ni": [2.39, 2.41, 2.41, 2.44, 2.45, 2.49], "Si": [2.66, 2.66]}, "next_atom_beyond_those_A": 3.04, "Voronoi_volume_A3": 13.2, "from_the_nearest_Si_site_A": 0.1, "Bader_charge_e": 0.34}, "emptiest_Si_site_before_it_was_emptied": {"neighbours_A": {"Ni": [2.26, 2.31, 2.31, 2.36, 2.39, 2.39], "Si": [2.65, 2.65]}, "next_atom_beyond_those_A": 3.16, "Voronoi_volume_A3": 12.3}, "nearest_atom_to_that_site_now_A": 2.25, "Zn_to_that_A": 5.18, "over_the_lowest_form_eV": {"r²SCAN": 0.0}}, {"form": "B", "Zn": {"neighbours_A": {"Ni": [2.38, 2.4, 2.41, 2.45, 2.46, 2.49], "Si": [2.65, 2.7]}, "next_atom_beyond_those_A": 3.05, "Voronoi_volume_A3": 13.3, "from_the_nearest_Si_site_A": 0.08, "Bader_charge_e": 0.34}, "emptiest_Si_site_before_it_was_emptied": {"neighbours_A": {"Ni": [2.26, 2.31, 2.31, 2.36, 2.39, 2.39], "Si": [2.65, 2.65]}, "next_atom_beyond_those_A": 3.16, "Voronoi_volume_A3": 12.3}, "nearest_atom_to_that_site_now_A": 2.24, "Zn_to_that_A": 5.66, "over_the_lowest_form_eV": {"r²SCAN": 0.02}}, {"form": "C", "Zn": {"neighbours_A": {"Ni": [2.38, 2.41, 2.41, 2.44, 2.44, 2.5], "Si": [2.65, 2.65]}, "next_atom_beyond_those_A": 3.03, "Voronoi_volume_A3": 13.2, "from_the_nearest_Si_site_A": 0.1, "Bader_charge_e": 0.34}, "emptiest_Si_site_before_it_was_emptied": {"neighbours_A": {"Ni": [2.26, 2.31, 2.31, 2.36, 2.39, 2.39], "Si": [2.65, 2.65]}, "next_atom_beyond_those_A": 3.16, "Voronoi_volume_A3": 12.3}, "nearest_atom_to_that_site_now_A": 2.26, "Zn_to_that_A": 5.73, "over_the_lowest_form_eV": {"r²SCAN": 0.06}}, {"form": "D", "Zn": {"neighbours_A": {"Ni": [2.36, 2.41, 2.43, 2.44, 2.45, 2.58], "Si": [2.58]}, "next_atom_beyond_those_A": 2.96, "Voronoi_volume_A3": 14.4, "from_the_nearest_Si_site_A": 0.16, "Bader_charge_e": 0.34}, "emptiest_Si_site_before_it_was_emptied": {"neighbours_A": {"Ni": [2.26, 2.31, 2.31, 2.36, 2.39, 2.39], "Si": [2.65, 2.65]}, "next_atom_beyond_those_A": 3.16, "Voronoi_volume_A3": 12.3}, "nearest_atom_to_that_site_now_A": 2.26, "Zn_to_that_A": 2.5, "over_the_lowest_form_eV": {"r²SCAN": 0.16}}, {"form": "E", "Zn": {"neighbours_A": {"Ni": [2.36, 2.42, 2.42, 2.44, 2.46, 2.46], "Si": [2.64, 2.65]}, "next_atom_beyond_those_A": 3.04, "Voronoi_volume_A3": 13.3, "from_the_nearest_Si_site_A": 0.06, "Bader_charge_e": 0.32}, "emptiest_Si_site_before_it_was_emptied": {"neighbours_A": {"Ni": [2.26, 2.31, 2.31, 2.36, 2.39, 2.39], "Si": [2.65, 2.65]}, "next_atom_beyond_those_A": 3.16, "Voronoi_volume_A3": 12.3}, "nearest_atom_to_that_site_now_A": 2.26, "Zn_to_that_A": 3.37, "over_the_lowest_form_eV": {"r²SCAN": 0.18}}, {"form": "F", "Zn": {"neighbours_A": {"Ni": [2.39, 2.39, 2.39, 2.41, 2.46, 2.51], "Si": [2.59, 2.66]}, "next_atom_beyond_those_A": 3.03, "Voronoi_volume_A3": 13.1, "from_the_nearest_Si_site_A": 0.11, "Bader_charge_e": 0.32}, "emptiest_Si_site_before_it_was_emptied": {"neighbours_A": {"Ni": [2.26, 2.31, 2.31, 2.36, 2.39, 2.39], "Si": [2.65, 2.65]}, "next_atom_beyond_those_A": 3.16, "Voronoi_volume_A3": 12.3}, "nearest_atom_to_that_site_now_A": 2.26, "Zn_to_that_A": 3.32, "over_the_lowest_form_eV": {"r²SCAN": 0.2}}], "main_hops": [{"hop": 1, "between_forms": ["D", "D"], "atoms_that_move_A": [["Zn", 2.35]], "Zn_at_the_top": {"neighbours_A": {"Ni": [2.24, 2.24]}, "next_atom_beyond_those_A": 2.64, "Voronoi_volume_A3": 15.3, "Bader_charge_e": 0.39}, "top_over_its_two_ends_eV": {"r²SCAN": [0.43, 0.43]}, "top_over_the_lowest_form_eV": {"r²SCAN": 0.59}}, {"hop": 2, "between_forms": ["E", "F"], "atoms_that_move_A": [["Si", 3.22]], "Si_at_the_top": {"neighbours_A": {"Ni": [2.16, 2.18, 2.2, 2.3], "Si": [2.29], "Zn": [2.52]}, "next_atom_beyond_those_A": 2.89, "Voronoi_volume_A3": 12.8, "Bader_charge_e": 0.42}, "top_over_its_two_ends_eV": {"r²SCAN": [1.19, 1.17]}, "top_over_the_lowest_form_eV": {"r²SCAN": 1.37}}], "lowest_route_in_any_direction": {"hops_in_a_repeat": 14, "repeat_A": 3.35, "highest_hop": 2, "migration_barrier_eV": {"r²SCAN": 1.37, "PBEsol": 1.44, "RPBE": 1.27}}}], "at_the_boundary": [{"defect": "Zn in place of Si, with one Si vacancy", "searched": {"PET-MAD": {"starts": 89, "forms": 142, "paths": 1477}, "r²SCAN": {"forms": 59, "paths": 37, "further_tops_looked_at": 96}}, "forms": [{"form": "A", "Zn": {"height_A": 1.81, "neighbours_A": {"Ni": [2.37, 2.41, 2.41, 2.44, 2.46, 2.5], "Si": [2.63, 2.69]}, "next_atom_beyond_those_A": 3.03, "Voronoi_volume_A3": 13.3, "from_the_nearest_Si_site_A": 0.18, "Bader_charge_e": 0.34}, "emptiest_Si_site_before_it_was_emptied": {"height_A": 3.84, "neighbours_A": {"Ni": [2.26, 2.29, 2.31, 2.36, 2.38, 2.38], "Si": [2.65, 2.69]}, "next_atom_beyond_those_A": 3.14, "Voronoi_volume_A3": 12.4}, "nearest_atom_to_that_site_now_A": 1.85, "Zn_to_that_A": 7.6, "over_the_lowest_form_eV": {"r²SCAN": 0.0}}, {"form": "B", "Zn": {"height_A": 0.96, "neighbours_A": {"Ni": [2.39, 2.41, 2.42, 2.43, 2.44, 2.48], "Si": [2.64, 2.65]}, "next_atom_beyond_those_A": 3.09, "Voronoi_volume_A3": 13.3, "from_the_nearest_Si_site_A": 0.14, "Bader_charge_e": 0.33}, "emptiest_Si_site_before_it_was_emptied": {"height_A": 3.84, "neighbours_A": {"Ni": [2.26, 2.29, 2.31, 2.36, 2.38, 2.38], "Si": [2.65, 2.69]}, "next_atom_beyond_those_A": 3.14, "Voronoi_volume_A3": 12.4}, "nearest_atom_to_that_site_now_A": 1.85, "Zn_to_that_A": 5.66, "over_the_lowest_form_eV": {"r²SCAN": 0.03}}, {"form": "C", "Zn": {"height_A": 3.86, "neighbours_A": {"Ni": [2.37, 2.38, 2.41, 2.44, 2.45, 2.48], "Si": [2.66, 2.73]}, "next_atom_beyond_those_A": 3.02, "Voronoi_volume_A3": 13.3, "from_the_nearest_Si_site_A": 0.06, "Bader_charge_e": 0.34}, "emptiest_Si_site_before_it_was_emptied": {"height_A": 1.96, "neighbours_A": {"Ni": [2.22, 2.24, 2.3, 2.34, 2.38, 2.52], "Si": [2.61, 2.69]}, "next_atom_beyond_those_A": 3.15, "Voronoi_volume_A3": 12.2}, "nearest_atom_to_that_site_now_A": 2.14, "Zn_to_that_A": 5.82, "over_the_lowest_form_eV": {"r²SCAN": 0.07}}, {"form": "D", "Zn": {"height_A": 1.04, "neighbours_A": {"Ni": [2.4, 2.4, 2.41, 2.42, 2.54, 2.55], "Si": [2.56, 2.6]}, "next_atom_beyond_those_A": 3.14, "Voronoi_volume_A3": 13.7, "from_the_nearest_Si_site_A": 0.14, "Bader_charge_e": 0.31}, "emptiest_Si_site_before_it_was_emptied": {"height_A": 1.96, "neighbours_A": {"Ni": [2.22, 2.24, 2.3, 2.34, 2.38, 2.52], "Si": [2.61, 2.69]}, "next_atom_beyond_those_A": 3.15, "Voronoi_volume_A3": 12.2}, "nearest_atom_to_that_site_now_A": 2.14, "Zn_to_that_A": 3.05, "over_the_lowest_form_eV": {"r²SCAN": 0.27}}, {"form": "E", "Zn": {"height_A": 1.81, "neighbours_A": {"Ni": [2.31, 2.34, 2.42, 2.46, 2.55, 2.56], "Si": [2.62]}, "next_atom_beyond_those_A": 2.9, "Voronoi_volume_A3": 14.4, "from_the_nearest_Si_site_A": 0.23, "Bader_charge_e": 0.33}, "emptiest_Si_site_before_it_was_emptied": {"height_A": 0.95, "neighbours_A": {"Ni": [2.31, 2.32, 2.33, 2.34, 2.36, 2.38], "Si": [2.59, 2.61]}, "next_atom_beyond_those_A": 3.15, "Voronoi_volume_A3": 12.4}, "nearest_atom_to_that_site_now_A": 2.21, "Zn_to_that_A": 2.41, "over_the_lowest_form_eV": {"r²SCAN": 0.55}}, {"form": "F", "Zn": {"height_A": 1.87, "neighbours_A": {"Ni": [2.33, 2.33, 2.38, 2.4, 2.53, 2.55], "Si": [2.58, 2.74]}, "next_atom_beyond_those_A": 3.02, "Voronoi_volume_A3": 13.0, "from_the_nearest_Si_site_A": 0.16, "Bader_charge_e": 0.3}, "emptiest_Si_site_before_it_was_emptied": {"height_A": 0.95, "neighbours_A": {"Ni": [2.31, 2.32, 2.33, 2.34, 2.36, 2.38], "Si": [2.59, 2.61]}, "next_atom_beyond_those_A": 3.15, "Voronoi_volume_A3": 12.4}, "nearest_atom_to_that_site_now_A": 2.19, "Zn_to_that_A": 3.31, "over_the_lowest_form_eV": {"r²SCAN": 0.67}}, {"form": "G", "Zn": {"height_A": 1.86, "neighbours_A": {"Ni": [2.3, 2.32, 2.37, 2.42, 2.53, 2.55], "Si": [2.65, 2.8]}, "next_atom_beyond_those_A": 3.12, "Voronoi_volume_A3": 13.4, "from_the_nearest_Si_site_A": 0.2, "Bader_charge_e": 0.3}, "emptiest_Si_site_before_it_was_emptied": {"height_A": 0.95, "neighbours_A": {"Ni": [2.31, 2.32, 2.33, 2.34, 2.36, 2.38], "Si": [2.59, 2.61]}, "next_atom_beyond_those_A": 3.15, "Voronoi_volume_A3": 12.4}, "nearest_atom_to_that_site_now_A": 2.26, "Zn_to_that_A": 2.96, "over_the_lowest_form_eV": {"r²SCAN": 0.68}}], "main_hops": [{"hop": 1, "between_forms": ["D", "G"], "atoms_that_move_A": [["Zn", 2.86]], "Zn_at_the_top": {"height_A": 1.39, "neighbours_A": {"Ni": [2.22, 2.24]}, "next_atom_beyond_those_A": 2.52, "Voronoi_volume_A3": 15.2, "Bader_charge_e": 0.32}, "top_over_its_two_ends_eV": {"r²SCAN": [0.78, 0.37]}, "top_over_the_lowest_form_eV": {"r²SCAN": 1.05}}, {"hop": 2, "between_forms": ["one that isn't listed", "one that isn't listed"], "atoms_that_move_A": [["Si", 3.19]], "Si_at_the_top": {"height_A": 1.37, "neighbours_A": {"Ni": [2.17, 2.2, 2.2, 2.38, 2.56], "Si": [2.3], "Zn": [2.49]}, "next_atom_beyond_those_A": 2.97, "Voronoi_volume_A3": 12.4, "Bader_charge_e": 0.46}, "top_over_the_lowest_form_eV": {"r²SCAN": 1.39}}, {"hop": 3, "between_forms": ["one that isn't listed", "one that isn't listed"], "atoms_that_move_A": [["Si", 2.39]], "Si_at_the_top": {"height_A": 1.28, "neighbours_A": {"Ni": [2.15, 2.17]}, "next_atom_beyond_those_A": 2.42, "Voronoi_volume_A3": 14.1, "Bader_charge_e": 0.62}, "top_over_the_lowest_form_eV": {"r²SCAN": 1.39}}, {"hop": 4, "between_forms": ["one that isn't listed", "one that isn't listed"], "atoms_that_move_A": [["Si", 3.08]], "Si_at_the_top": {"height_A": 1.34, "neighbours_A": {"Ni": [2.11, 2.12]}, "next_atom_beyond_those_A": 2.36, "Voronoi_volume_A3": 14.0, "Bader_charge_e": 0.68}, "top_over_the_lowest_form_eV": {"r²SCAN": 1.39}}, {"hop": 5, "between_forms": ["E", "F"], "atoms_that_move_A": [["Si", 3.24]], "Si_at_the_top": {"height_A": 1.27, "neighbours_A": {"Ni": [2.21, 2.22, 2.24]}, "next_atom_beyond_those_A": 2.51, "Voronoi_volume_A3": 12.8, "Bader_charge_e": 0.44}, "top_over_its_two_ends_eV": {"r²SCAN": [0.86, 0.74]}, "top_over_the_lowest_form_eV": {"r²SCAN": 1.41}}], "lowest_route_along_[100]": {"highest_hop": 5, "migration_barrier_eV": {"r²SCAN": 1.41, "PBEsol": 1.39, "RPBE": 1.29}}, "lowest_route_along_[01-1]": {"highest_hop": 5, "migration_barrier_eV": {"r²SCAN": 1.41, "PBEsol": 1.39, "RPBE": 1.29}}}], "result": {"in the perfect crystal": {"migration_barrier_eV": {"r²SCAN": 1.37, "PBEsol": 1.44, "RPBE": 1.27}}, "along [100]": {"migration_barrier_eV": {"r²SCAN": 1.41, "PBEsol": 1.39, "RPBE": 1.29}}, "along [01-1]": {"migration_barrier_eV": {"r²SCAN": 1.41, "PBEsol": 1.39, "RPBE": 1.29}}, "segregation_energy_eV_negative_if_bound": {"r²SCAN": -0.3, "PBEsol": -0.34, "RPBE": -0.28}, "easiest_top_over_the_lowest_state_in_the_perfect_crystal_eV": {"r²SCAN": 1.11, "PBEsol": 1.06, "RPBE": 1.01}, "easiest_direction_less_the_perfect_crystal_eV": {"r²SCAN": 0.04, "PBEsol": -0.04, "RPBE": 0.02}, "agreement": "In r²SCAN, PBEsol and RPBE the difference is within 0.05 eV of zero.", "with_the_segregation_energy_counted": {"about": "That difference plus the segregation energy is the change in the activation energy of the flux that this defect carries, while it's dilute and in equilibrium with the perfect crystal. A strongly bound one soon fills its sites, and then gains less. Another defect may carry more.", "easiest_direction_less_the_perfect_crystal_eV": {"r²SCAN": -0.25, "PBEsol": -0.38, "RPBE": -0.26}, "agreement": "The methods agree on the sign. In r²SCAN, PBEsol and RPBE that flux has a lower activation energy along the boundary. They span 0.13 eV, or 34% of the largest."}, "log10_rates": {"about": "The common logarithm of (kT/h) exp(−E/kT), per second, with that migration barrier as E. The prefactor is assumed, and entropies and correlation are left out, so it may be off by a few powers of ten. It's for a defect that is already there.", "at_100_C": {"easiest direction": {"r²SCAN": -6.2, "PBEsol": -5.9, "RPBE": -4.5, "spread": 1.7}, "perfect crystal": {"r²SCAN": -5.6, "PBEsol": -6.6, "RPBE": -4.3, "spread": 2.3}}, "at_400_C": {"easiest direction": {"r²SCAN": 2.6, "PBEsol": 2.7, "RPBE": 3.5, "spread": 0.9}, "perfect crystal": {"r²SCAN": 2.9, "PBEsol": 2.4, "RPBE": 3.6, "spread": 1.2}}}}, "structures": {"of": "Zn in place of Si, with one Si vacancy, at the boundary, relaxed in r²SCAN", "cell_A": [[5.111, 6.4961, 0.0], [-5.111, 6.4961, 0.0], [0.0, 0.0, 28.746]], "boundary_at_z_A": 14.37, "symbols": "Ni Ni Ni Ni Ni Ni Ni Ni Si Si Si Si Si Si Si Si Si Si Si Si Si Si Si Si Ni Ni Ni Ni Ni Ni Ni Ni Ni Ni Ni Ni Ni Ni Ni Ni Ni Ni Ni Ni Ni Ni Ni Ni Ni Ni Ni Ni Ni Ni Ni Ni Ni Ni Ni Ni Ni Ni Ni Ni Ni Ni Ni Ni Ni Ni Ni Ni Ni Ni Ni Ni Ni Ni Ni Ni Ni Ni Ni Ni Ni Ni Ni Ni Ni Ni Ni Ni Ni Ni Ni Ni Si Si Si Si Si Si Si Si Si Si Si Si Si Si Si Si Si Si Si Si Si Si Si Si Si Si Si Si Si Si Si Si Si Si Si Si Si Si Si Si Si Si Si Si Si Si Si Si Si Si Si Si Si Si Si Si Si Si Si Si Si Si Zn", "lowest_form_A": [[1.28, 5.98, 0.0], [3.83, 2.73, 0.0], [3.83, 5.33, 0.0], [1.28, 2.09, 0.0], [1.28, 12.48, 0.0], [3.83, 9.23, 0.0], [3.83, 11.83, 0.0], [1.28, 8.58, 0.0], [4.71, 0.76, 0.95], [0.4, 4.01, 0.95], [2.26, 5.54, 1.96], [2.85, 2.29, 1.96], [4.82, 2.29, 26.79], [0.29, 5.54, 26.79], [2.96, 0.76, 27.8], [2.15, 4.01, 27.8], [4.71, 7.26, 0.95], [0.4, 10.51, 0.95], [2.26, 12.04, 1.96], [2.85, 8.79, 1.96], [4.82, 8.79, 26.79], [0.29, 12.04, 26.79], [2.96, 7.26, 27.8], [2.15, 10.51, 27.8], [1.22, 0.96, 2.7], [3.89, 4.21, 2.7], [3.79, 0.41, 3.08], [1.31, 3.66, 3.08], [3.86, 5.93, 5.61], [1.23, 2.68, 5.61], [3.78, 2.1, 5.95], [1.31, 5.35, 5.95], [1.23, 4.38, 8.48], [3.86, 1.12, 8.47], [1.3, 0.55, 8.83], [3.77, 3.79, 8.83], [1.24, 6.1, 11.34], [3.85, 2.82, 11.36], [3.76, 5.5, 11.72], [1.36, 2.15, 11.65], [3.76, 0.67, 14.55], [1.37, 3.92, 14.72], [1.21, 1.26, 14.26], [3.85, 4.51, 14.25], [3.8, 6.19, 17.01], [1.23, 2.86, 17.08], [1.33, 5.6, 17.42], [3.71, 2.28, 17.44], [1.27, 0.44, 20.07], [3.86, 3.71, 20.0], [1.3, 4.36, 20.09], [3.84, 1.11, 20.06], [3.9, 2.16, 22.79], [1.24, 5.41, 22.75], [3.81, 5.95, 23.12], [1.33, 2.72, 23.14], [3.87, 0.42, 25.68], [1.25, 3.67, 25.68], [1.34, 0.97, 26.05], [3.78, 4.22, 26.05], [1.22, 7.46, 2.7], [3.89, 10.7, 2.7], [3.79, 6.91, 3.08], [1.31, 10.16, 3.08], [3.86, 12.43, 5.61], [1.23, 9.18, 5.61], [3.78, 8.6, 5.96], [1.3, 11.84, 5.95], [1.22, 10.87, 8.49], [3.86, 7.63, 8.48], [1.29, 7.04, 8.81], [3.78, 10.29, 8.82], [1.2, 12.55, 11.35], [3.82, 9.28, 11.3], [3.72, 12.03, 11.7], [1.28, 8.75, 11.71], [3.78, 7.18, 14.51], [1.26, 10.41, 14.57], [1.23, 7.78, 14.21], [3.78, 11.04, 14.35], [3.87, 12.6, 17.02], [1.17, 9.35, 17.06], [1.25, 12.08, 17.49], [3.75, 8.85, 17.49], [1.3, 6.93, 20.05], [3.84, 10.2, 20.07], [1.34, 10.85, 20.24], [3.81, 7.62, 20.11], [3.9, 8.67, 22.78], [1.22, 11.92, 22.77], [3.81, 12.46, 23.15], [1.32, 9.21, 23.15], [3.87, 6.91, 25.67], [1.24, 10.16, 25.68], [1.34, 7.46, 26.04], [3.78, 10.71, 26.05], [0.34, 5.59, 3.86], [4.76, 2.34, 3.86], [2.92, 3.98, 4.81], [2.18, 0.74, 4.81], [4.74, 4.04, 6.74], [0.35, 0.8, 6.74], [2.9, 5.68, 7.7], [2.18, 2.43, 7.7], [4.72, 5.74, 9.62], [0.35, 2.5, 9.63], [2.15, 4.12, 10.6], [2.91, 0.86, 10.56], [4.74, 0.92, 12.48], [2.14, 5.79, 13.46], [2.87, 2.58, 13.45], [0.36, 5.88, 15.32], [4.7, 2.61, 15.38], [2.18, 0.92, 16.33], [5.37, 1.02, 18.15], [-0.27, 4.25, 18.14], [2.16, 2.43, 19.16], [3.02, 5.67, 19.1], [0.4, 2.42, 21.03], [4.71, 5.64, 20.98], [2.28, 0.84, 22.03], [2.87, 4.07, 21.98], [0.35, 0.78, 23.94], [4.76, 4.03, 23.94], [2.91, 2.35, 24.88], [2.21, 5.6, 24.86], [0.34, 12.08, 3.86], [4.76, 8.84, 3.86], [2.91, 10.48, 4.81], [2.18, 7.23, 4.81], [4.74, 10.54, 6.74], [0.35, 7.29, 6.73], [2.9, 12.17, 7.7], [2.17, 8.93, 7.7], [4.74, 12.22, 9.65], [0.34, 8.98, 9.62], [2.17, 10.62, 10.58], [2.88, 7.37, 10.56], [0.31, 10.68, 12.49], [4.74, 7.46, 12.46], [2.14, 12.31, 13.46], [2.93, 9.12, 13.42], [0.32, 12.35, 15.4], [4.71, 9.14, 15.37], [2.2, 7.51, 16.27], [2.8, 10.7, 16.37], [5.33, 7.46, 18.17], [-2.13, 10.69, 16.42], [2.09, 8.99, 19.15], [2.93, 12.16, 19.13], [0.38, 8.91, 21.03], [4.72, 12.18, 21.02], [2.27, 7.34, 22.03], [2.88, 10.6, 22.06], [0.37, 7.27, 23.94], [4.78, 10.53, 23.94], [2.91, 8.85, 24.88], [2.2, 12.1, 24.88], [0.31, 4.12, 12.57]], "top_of_the_easiest_route_A": [[1.28, 5.98, 0.0], [3.83, 2.73, 0.0], [3.83, 5.33, 0.0], [1.28, 2.09, 0.0], [1.28, 12.48, 0.0], [3.83, 9.23, 0.0], [3.83, 11.83, 0.0], [1.28, 8.58, 0.0], [4.71, 0.76, 0.95], [0.4, 4.01, 0.95], [2.26, 5.54, 1.96], [2.85, 2.29, 1.96], [4.82, 2.29, 26.79], [0.29, 5.54, 26.79], [2.96, 0.76, 27.8], [2.15, 4.01, 27.8], [4.71, 7.26, 0.95], [0.4, 10.51, 0.95], [2.26, 12.04, 1.96], [2.85, 8.79, 1.96], [4.82, 8.79, 26.79], [0.29, 12.04, 26.79], [2.96, 7.26, 27.8], [2.15, 10.51, 27.8], [1.22, 0.97, 2.7], [3.9, 4.22, 2.69], [3.8, 0.42, 3.08], [1.32, 3.68, 3.08], [3.88, 6.0, 5.6], [1.25, 2.74, 5.61], [3.8, 2.17, 5.96], [1.32, 5.42, 5.96], [1.24, 4.45, 8.49], [3.88, 1.21, 8.51], [1.34, 0.62, 8.8], [3.8, 3.88, 8.79], [1.27, 6.13, 11.46], [3.9, 2.91, 11.27], [3.84, 5.62, 11.63], [1.45, 2.37, 11.78], [3.91, 0.15, 14.32], [1.35, 3.4, 14.54], [1.29, 0.9, 14.36], [3.88, 4.13, 14.86], [3.88, 5.39, 17.12], [1.2, 2.1, 17.01], [1.3, 5.92, 17.48], [3.81, 2.68, 17.32], [1.25, 0.46, 19.94], [3.86, 3.71, 19.94], [1.3, 4.3, 20.24], [3.78, 1.05, 20.26], [3.86, 2.07, 22.8], [1.23, 5.32, 22.8], [3.79, 5.9, 23.14], [1.31, 2.65, 23.13], [3.87, 0.41, 25.67], [1.24, 3.65, 25.67], [1.33, 0.96, 26.05], [3.77, 4.21, 26.05], [1.22, 7.47, 2.7], [3.9, 10.71, 2.7], [3.8, 6.92, 3.08], [1.32, 10.17, 3.08], [3.88, 12.48, 5.62], [1.25, 9.24, 5.61], [3.8, 8.66, 5.96], [1.33, 11.91, 5.96], [1.26, 10.96, 8.5], [3.88, 7.73, 8.5], [1.31, 7.11, 8.8], [3.82, 10.36, 8.84], [1.23, 12.57, 11.36], [3.84, 9.3, 11.28], [3.69, 12.12, 11.7], [1.29, 8.8, 11.74], [3.73, 6.7, 14.19], [1.24, 10.05, 14.38], [1.24, 7.38, 14.1], [3.74, 10.62, 14.64], [3.88, 11.89, 17.0], [1.22, 8.6, 17.09], [1.31, 12.44, 17.44], [3.77, 9.13, 17.33], [1.22, 6.97, 19.95], [3.86, 10.2, 19.96], [1.32, 10.8, 20.28], [3.79, 7.56, 20.28], [3.87, 8.56, 22.8], [1.24, 11.81, 22.81], [3.8, 12.4, 23.14], [1.3, 9.15, 23.14], [3.87, 6.9, 25.67], [1.24, 10.15, 25.67], [1.33, 7.45, 26.05], [3.78, 10.7, 26.05], [0.35, 5.61, 3.87], [4.76, 2.36, 3.86], [2.92, 4.04, 4.8], [2.2, 0.79, 4.81], [4.76, 4.12, 6.73], [0.36, 0.86, 6.73], [2.93, 5.77, 7.7], [2.19, 2.5, 7.7], [4.76, 5.83, 9.58], [0.41, 2.57, 9.7], [2.2, 4.22, 10.56], [2.85, 0.99, 10.6], [4.69, 1.03, 12.42], [2.56, 4.58, 13.11], [0.48, 5.46, 15.26], [4.76, 2.1, 15.21], [2.81, 0.79, 16.17], [2.21, 4.07, 16.43], [4.73, 0.76, 18.16], [0.28, 3.98, 18.17], [2.2, 2.39, 19.09], [2.92, 5.67, 19.18], [0.37, 2.36, 21.04], [4.75, 5.61, 21.06], [2.19, 0.76, 22.02], [2.91, 4.01, 22.02], [0.37, 0.71, 23.94], [4.74, 3.96, 23.94], [2.9, 2.33, 24.89], [2.21, 5.58, 24.89], [0.35, 12.1, 3.86], [4.76, 8.85, 3.87], [2.93, 10.54, 4.81], [2.19, 7.29, 4.8], [4.76, 10.6, 6.75], [0.35, 7.36, 6.73], [2.95, 12.24, 7.72], [2.2, 9.01, 7.7], [4.79, 12.3, 9.7], [0.37, 9.07, 9.61], [2.22, 10.67, 10.59], [2.85, 7.43, 10.56], [0.19, 10.69, 12.54], [4.9, 7.53, 12.44], [2.16, 12.0, 13.47], [2.94, 8.82, 13.4], [0.37, 12.09, 15.34], [4.68, 8.62, 15.24], [2.69, 7.18, 16.12], [2.19, 10.54, 16.37], [4.74, 7.26, 18.18], [0.34, 10.49, 18.21], [2.2, 8.9, 19.14], [2.92, 12.15, 19.12], [0.35, 8.85, 21.05], [4.74, 12.1, 21.05], [2.19, 7.26, 22.02], [2.91, 10.5, 22.04], [0.36, 7.2, 23.94], [4.74, 10.45, 23.94], [2.9, 8.83, 24.89], [2.21, 12.08, 24.89], [0.11, 4.2, 12.69]]}, "run_times": ["search for forms and paths on the learned potential PET-MAD (159 atoms): 5,362 s on 16 vCPUs (Intel Xeon).", "r²SCAN relaxations of forms, paths and saddles in the DFT code, 34 runs (159 atoms): 12 to 207 s each on one H100.", "force constants on the learned potential PET-MAD, from which DFT's optimiser starts, 28 runs (159 atoms): 40 to 306 s each on 8 vCPUs (AMD EPYC, Intel Xeon).", "search for forms and paths on the learned potential PET-MAD, 19 runs (95 to 159 atoms): 2 to 1,396 s each on 8 vCPUs (AMD EPYC, Intel Xeon).", "r²SCAN single point, with a search for lower electronic states, in the DFT code, 12 runs (159 atoms): 45 to 64 s each on one H100.", "PBEsol stresses of the perfect crystal, for its lattice, in the DFT code (8 atoms): 54 s on 16 vCPUs (AMD EPYC).", "PBEsol single point, with a search for lower electronic states, in the DFT code, 4 runs (159 atoms): 21 to 26 s each on one H100.", "RPBE stresses of the perfect crystal, for its lattice, in the DFT code (8 atoms): 49 s on 16 vCPUs (AMD EPYC).", "RPBE single point, with a search for lower electronic states, in the DFT code, 5 runs (159 to 160 atoms): 20 to 38 s each on one H100.", "r²SCAN single point, with a search for lower electronic states, in the DFT code (160 atoms): 42 s on one H200.", "PBEsol single point, with a search for lower electronic states, in the DFT code (160 atoms): 29 s on one H200.", "r²SCAN relaxations of forms, paths and saddles in the DFT code, 21 runs (95 atoms): 158 to 685 s each on 8 vCPUs (AMD EPYC 9755).", "r²SCAN single point, with a search for lower electronic states, in the DFT code, 9 runs (95 to 96 atoms): 413 to 760 s each on 8 vCPUs (AMD EPYC, AMD EPYC 9755).", "PBEsol single point, with a search for lower electronic states, in the DFT code, 4 runs (95 to 96 atoms): 172 to 265 s each on 8 vCPUs (AMD EPYC, AMD EPYC 9755).", "RPBE single point, with a search for lower electronic states, in the DFT code, 4 runs (95 to 96 atoms): 156 to 314 s each on 8 vCPUs (AMD EPYC, AMD EPYC 9755)."]}